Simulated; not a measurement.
{"step": "Mo(CH2CHCH2)Cp(CO)2* → MoCp(CO)2* + CH2CHCH2*", "covered_by": "CH2CHCH2*, 3 in the cell, or 1.7 a nm²", "abbreviations": {"Cp": "cyclopentadienyl, C5H5"}, "face": "Mo(110)", "about": "Part of a network of reactions for the thermal atomic layer deposition of Mo on itself. The slab was cut from the crystal at rev-vdW-DF2's lattice (a = 3.149 Å), and is 6.7 Å thick, with its lowest 50% of atoms held. In rev-vdW-DF2's tests of this slab with Cl, CO and an adatom, a finer k-mesh than the energies' moved an energy of adsorption by up to 0.03 eV (1.5%), a wider cell (where the site was the same) by 0.02 eV (0.8%), and more held layers by 0.02 eV (0.9%), where the percentages are of those energies' mean size. ", "method": "Plane-wave PAW DFT in our DFT code. rev-vdW-DF2 made the structures and vibrations, from starts that learned potentials proposed, and r²SCAN+rVV10, optB88-vdW and RPBE are single points on those structures. optB88-vdW is close kin to rev-vdW-DF2, so their agreement shows little. RPBE has no dispersion, so it binds large fragments too weakly, to the slab and to each other. A star marks what is adsorbed. Energies are electronic, with no zero-point energy unless they say so. PET-MAD ran with D3 dispersion. The slab is Mo100, with its lowest 50 atoms held, in a cell of 1.75 nm² by 25 Å, with a dipole correction. Its k-mesh is 2×2 shifted for structures and 3×3 for energies, which are extrapolated from a Gaussian smearing of 0.2 eV. Each energy had a search for lower electronic states. rev-vdW-DF2's also tested for a magnet, and the other methods have spin only where it found one. In a bond or a structure the slab's atoms are marked (s) and the layer's (l), and z is from the slab's highest atom under the layer alone. Atoms count as bonded within 1.22 times the sum of their covalent radii plus 0.1 Å, and hollows of different stacking aren't told apart. Wavenumbers are with the slab held still, so by the reduced mass the stretch of a bond to one of its atoms is too low, by up to about half where that atom is much the lighter. The layer is held still too, so the stretch of a heavy atom's bond to one of its light atoms can be several times too low. The layer's copies are spectators, and whatever the equation names is added to them. Every structure has that same count, which stay whole on the slab but are arranged anew, and its energy is taken against the layer alone, as its own search arranged it, which needn't be the lowest way. What is added can squeeze the spectators into the rest of a small cell, which can cost more than on a wide face at this coverage. Only a metal atom that is added, bare or in a complex, may bond to spectators, and not if one of its ligands is their like. Any other bond to one counts as another species, and so as another step. Whether such a layer would form, or last at a process's temperature, isn't tested here. Each reactant and product is at its lowest found, in a cell of its own with the whole layer. But Mo(CH2CHCH2)Cp(CO)2* was sought by landing the free molecule, so a lower form may lie behind a barrier. A path may pass through such a form, and the values still count from the given one.", "the_layer_alone_in_rev-vdW-DF2": {"copies_by_their_bonds": {"C to 1 Mo; C to 3 Mo (×2); H to 1 Mo (×2)": 2, "C to 1 Mo; C to 2 Mo; C to 3 Mo; H to 1 Mo (×2)": 1}}, "search": "The learned potential PET-MAD began 32 scans, tried tops in 64 further arrangements of the spectators, and refined the lowest. DFT tried 3 of its lowest paths, and a lower one may exist. Moves between sites, of the spectators too, are taken to be faster than the step.", "known_errors": ["Against 15 barriers of small molecules on Ru, Rh, Ir and NiAl, derived from measurements (three are those of functionals that match molecular beams, one of them RPBE), the mean absolute error was 0.41 eV (46% of the mean size) in rev-vdW-DF2, 0.50 (55%) in r²SCAN+rVV10, 0.35 (39%) in optB88-vdW and 0.16 (18%) in RPBE. On average rev-vdW-DF2 put the 7 from the gas 0.56 eV (77%) too low, the 5 splittings on the surface 0.29 eV (31%) too low and the 3 recombinations 0.28 eV (22%) too high. In rev-vdW-DF2, 29 differences between them of over 0.2 eV (0.87 on average) were 58% off, and 86% had the right sign. So rev-vdW-DF2 missed our pass mark (0.2 eV and 25%, with differences under 50% off and 85% right in sign). RPBE met it. Trends between faces are barely tested. No measured case had a halogen, a precursor or a large ligand, or was on Mo or a silicide.", "In all 26 whole reactions that were checked against tabulated enthalpies (of metal halides, carbonyls and RuO₄), all four methods put the way from the gaseous precursor to the film too far uphill, by a mean 1.6 to 1.9 eV a molecule (47% to 57% of the mean size). Their spread doesn't show this error, and how it's shared among the steps is unknown.", "That check is of clean faces. Among spectators only two values were checked, water's binding among O on Ru and CO's barrier to burning among O on Rh (with 0.44 of a layer, against the measured 0.5), and the mean absolute error was 0.18 eV (20% of the mean size) in rev-vdW-DF2, 0.33 (37%) in r²SCAN+rVV10, 0.18 (21%) in optB88-vdW and 0.27 (30%) in RPBE. These are too few for a pass.", "A lower arrangement may exist. A fragment that is no step's reactant has seldom had such a start.", "Of 161 random states and tops on covered faces, a search twice as long from another seed found one lower by over 0.1 eV for 29 (18%), by 1.12 eV at most, and only a higher one for 25. It found one for 1 of the 2 that had none.", "In 14 random cases with no spin in the narrower cells, VASP's r²SCAN+rVV10 gave the saddles' heights over their two ends within 0.008 eV of this program's on average (1.0% of their mean size), and 0.04 eV at worst."], "outcome": "The top is a saddle that was converged on DFT's forces, with a negative curvature along its mode. DFT relaxations from its two sides gave the structures before and after it. Those could stop at 0.05 eV/Å, so either may be a shelf and no true minimum.", "top_above_the_reactants_eV": {"covered": {"rev-vdW-DF2": 0.22, "r²SCAN+rVV10": 0.28, "optB88-vdW": 0.12, "RPBE": 0.06, "range": "0.22 eV, 129% of their mean size (0.16 eV without RPBE)"}}, "top_above_the_free_molecule_eV": {"covered": {"rev-vdW-DF2": -4.55, "r²SCAN+rVV10": -5.02, "optB88-vdW": -4.39, "RPBE": -1.67, "range": "3.35 eV, 86% of their mean size (0.63 eV without RPBE)", "signs": "agree"}}, "entrance": "PET-MAD pressed the molecule through the layer onto the slab and lifted it off in several ways, and DFT relaxed only the highest point of the lowest one or two, with the height of its centre held and springs that keep its bonds from stretching far, which can raise it. A point whose layer then moved by over 0.8 Å is passed over, so the easiest way in may be lower. It lay 4.4 Å from the slab, and at -0.34 eV against the free molecule in rev-vdW-DF2. So no clear barrier over the gas was seen, but the potential may hide one further in.", "rates": {"about": "By transition-state theory, at kT/h over the highest in free energy of the top and the two sides, with no tunnelling, diffusion or count of equivalent paths. Where two fragments meet, a constant is per site, and is to be multiplied by both coverages. The adsorbate's atoms vibrate harmonically on a rigid slab, with imaginary modes and those under 50 cm⁻¹ raised to that, which understates the entropy of what is loosely bound. They leave out the layer's own vibrations and the entropy of its arrangements. The products apart have no energy here, so no rise to them is counted.", "°C": [200, 300, 400], "forward": {"rev-vdW-DF2_zero_point_change_to_the_top_eV": -0.02, "rev-vdW-DF2_prefactor_over_the_top_at_300_°C_per_s": "3.4e+13", "log10_rate_constant_per_s": {"rev-vdW-DF2": [11.3, 11.7, 12.1], "r²SCAN+rVV10": [10.7, 11.3, 11.7], "optB88-vdW": [12.4, 12.7, 12.9], "RPBE": [13.0, 13.1, 13.1], "range": [2.3, 1.8, 1.4], "range_without_RPBE": [1.7, 1.4, 1.2]}}, "from_the_gas": {"about": "Of an ideal gas that is trapped at every collision, and then either leaves or takes this step, on 15 sites a nm². It assumes a free way to where the path begins, which may be a ready hole in the layer, so the real chance may be orders of magnitude lower.", "collisions_per_site_and_s_at_10_Pa": [5000.0, 4600.0, 4200.0], "log10_chance_per_collision_if_the_way_in_is_free": {"rev-vdW-DF2": [0.0, 0.0, 0.0], "r²SCAN+rVV10": [0.0, 0.0, 0.0], "optB88-vdW": [0.0, 0.0, 0.0], "RPBE": [0.0, 0.0, 0.0], "range": [0.0, 0.0, 0.0], "range_without_RPBE": [0.0, 0.0, 0.0]}}}, "in_rev-vdW-DF2": {"apart": {"Mo(CH2CHCH2)Cp(CO)2*": "Mo to 4 Mo; C to 2 Mo (×3); H to 1 Mo; C to 3 Mo (×2); O to 1 Mo (×2)"}, "along_the_path": {"before": {"eV_against_the_top_on_the_structures_mesh": -0.11, "parting_Mo1–C5_Å": 2.5, "bonded": "Mo to 4 Mo; C to 1 Mo; C to 3 Mo (×3); C to 2 Mo; O to 1 Mo (×2)"}, "top": {"eV_against_the_top_on_the_structures_mesh": 0.0, "parting_Mo1–C5_Å": 2.94, "bonded": "Mo to 4 Mo; C to 1 Mo; C to 2 Mo (×2); H to 1 Mo; C to 3 Mo (×2); O to 1 Mo (×2)"}, "after": {"eV_against_the_top_on_the_structures_mesh": -0.13, "parting_Mo1–C5_Å": 3.78, "bonded": "Mo to 4 Mo; C to 1 Mo (×2); C to 2 Mo; H to 1 Mo; C to 3 Mo (×2); O to 1 Mo (×2)"}}, "at_the_top": {"bonds_to_the_slab_Å": {"Mo1–Mo(s)": [2.71, 2.82, 3.0, 3.12], "C2–Mo(s)": [2.21], "C5–Mo(s)": [2.6, 2.61], "C7–Mo(s)": [2.27, 2.42], "H8–Mo(s)": [2.1], "C20–Mo(s)": [2.09, 2.25, 2.27], "O21–Mo(s)": [2.12], "C22–Mo(s)": [2.17, 2.29, 2.32], "O23–Mo(s)": [2.12]}, "own_bonds_Å": {"C2–C5": 1.46, "Mo1–H6": 2.14, "C5–C7": 1.46, "Mo1–C10": 2.35, "Mo1–C12": 2.34, "C10–C12": 1.42, "Mo1–C14": 2.34, "C12–C14": 1.43, "Mo1–C16": 2.33, "C14–C16": 1.42, "Mo1–C18": 2.32, "C10–C18": 1.43, "C16–C18": 1.43, "Mo1–C20": 2.27, "C20–O21": 1.32, "Mo1–C22": 2.1, "C22–O23": 1.31}, "bader_charge_e": -2.58, "bader_charges_e": {"Mo1": 0.96, "C2": -0.25, "C5": -0.21, "C7": -0.33, "C10": -0.13, "C12": -0.11, "C14": -0.13, "C16": -0.12, "C18": -0.13, "C20": -0.16, "O21": -1.08, "C22": -0.14, "O23": -1.08}, "work_function_eV": {"the_layer_alone": 4.0, "with_it": 3.68}, "wavenumbers_cm-1": "84i 69 74 86 107 119 126 140 158 169 195 212 259 310 320 333 335 341 354 372 387 399 416 451 457 542 543 581 584 636 760 775 802 812 817 824 872 880 895 896 970 993 998 1042 1044 1052 1079 1109 1124 1152 1164 1242 1253 1345 1355 1368 1377 1405 1416 2564 2626 2958 2998 3032 3127 3139 3148 3153 3158", "to_the_nearest_spectators_Å": ["H15–H(l) 2.23", "O21–H(l) 2.69", "H17–H(l) 2.91"], "structure_Å": "Mo1 0.00 0.00 2.13; C2 -3.87 -1.26 2.22; H3 -4.85 -0.99 2.64; H4 -3.46 -2.17 2.67; C5 -2.94 -0.13 2.14; H6 -2.02 -0.28 2.78; C7 -3.40 1.24 1.96; H8 -4.54 1.29 2.01; H9 -3.03 2.00 2.65; C10 -0.09 -0.23 4.47; H11 -0.98 -0.65 4.94; C12 1.02 -0.98 4.00; H13 1.14 -2.06 4.04; C14 1.96 -0.07 3.41; H15 2.91 -0.34 2.97; C16 1.41 1.24 3.51; H17 1.85 2.16 3.14; C18 0.13 1.14 4.16; H19 -0.54 1.97 4.36; C20 -0.59 2.08 1.44; O21 -0.38 3.22 2.08; C22 0.07 -2.00 1.48; O23 0.15 -3.18 2.05; Mo(s) 1.67 -1.25 -0.03; Mo(s) 0.85 1.26 -0.11; Mo(s) -1.19 -1.23 -0.11; Mo(s) -2.03 1.29 0.15; Mo(s) -3.82 -1.34 0.01; Mo(s) -4.71 1.40 -0.08; Mo(s) -0.16 3.79 0.05; Mo(s) -0.17 -3.76 0.04; H(l) 4.82 -0.83 1.93; H(l) -2.83 4.35 1.99; H(l) 2.78 4.77 2.24"}}, "notes": ["The clean face's top is no saddle."], "doubts": ["Some of these results are doubtful; see the notes after them."], "notes_on_the_results": {"doubts": ["In rev-vdW-DF2 2 of 4 starts of Mo(CH2CHCH2)Cp(CO)2* didn't stay as they were. The lowest of those became MoCp(CO)2* + CH2CHCH2*, 0.06 eV above the given state, which may be short-lived.", "On PET-MAD 19 of 112 starts of Mo(CH2CHCH2)Cp(CO)2* on the clean face broke up, so it may split as it lands. Its state is only the lowest that stayed whole."]}, "run_times": ["a search for a fragment's layers with the learned potential PET-MAD (188 atoms): 5,809 s on 16 vCPUs (Intel Xeon).", "anneals by molecular dynamics, and relaxations with a learned potential, and not DFT (124 atoms): 126 s on one shared H100.", "relaxations with a learned potential, and not DFT (124 atoms): 2 s on one shared H100.", "rev-vdW-DF2 relaxation of a slab in our DFT code, 4 runs (124 atoms): 165 to 230 s each on 16 vCPUs (AMD EPYC, Intel Xeon).", "rev-vdW-DF2 single point on a slab in our DFT code, with a search for lower electronic states, 3 runs (124 to 147 atoms): 81 to 4,716 s each on 16 vCPUs (AMD EPYC, Intel Xeon).", "a search for a fragment's poses with the learned potential PET-MAD (123 atoms): 1,533 s on 16 vCPUs (AMD EPYC).", "a search for a step's saddles with the learned potential PET-MAD, 2 runs (123 to 147 atoms): 2,060 to 4,319 s each on 16 vCPUs (AMD EPYC, Intel Xeon).", "a search for a fragment's poses among spectators with the learned potential PET-MAD (147 atoms): 2,210 s on 16 vCPUs (Intel Xeon).", "rev-vdW-DF2 search for a saddle and its ends in our DFT code, with the learned potential PET-MAD choosing the steps (147 atoms): 6,426 s on 16 vCPUs (Intel Xeon).", "r²SCAN+rVV10 single point on a slab in our DFT code, with a search for lower electronic states, 2 runs (124 to 147 atoms): 357 to 736 s each on 16 vCPUs (AMD EPYC, Intel Xeon).", "optB88-vdW single point on a slab in our DFT code, with a search for lower electronic states, 2 runs (124 to 147 atoms): 118 to 176 s each on 16 vCPUs (AMD EPYC, Intel Xeon).", "RPBE single point on a slab in our DFT code, with a search for lower electronic states, 2 runs (124 to 147 atoms): 188 to 220 s each on 16 vCPUs (Intel Xeon).", "rev-vdW-DF2 force constants of an adsorbate by finite differences in our DFT code, 4 runs (147 atoms): 1,235 to 2,933 s each on 16 vCPUs (AMD EPYC, Intel Xeon)."]}